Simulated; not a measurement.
{"title": "First ligand exchange, on β-Si₃N₄(0001) with 6.0 OH and 6.0 NH per nm²: SiMe₃(NMe₂) binds at O–H and loses NMe₂ as HNMe₂", "sort": "first ligand exchange", "process": "Steps of this sort occur in an inhibitor's adsorption for area-selective deposition. These molecules and this surface are one of many combinations that were calculated for comparison, and need not be a working process.", "equation": "O–H* + SiMe₃(NMe₂) → O–SiMe₃* + HNMe₂", "notation": "A star marks what is bound to the surface. Me is methyl and NMe₂ is dimethylamido.", "surface": "β-Si₃N₄(0001) with 6.0 OH and 6.0 NH per nm²", "molecules": ["SiMe₃(NMe₂), (dimethylamino)trimethylsilane (DMATMS)", "HNMe₂, dimethylamine"], "series": [{"series": "on several surfaces: SiMe₃(NMe₂) binds at X–H and loses NMe₂ as HNMe₂", "what_changes": "the surface", "here": "β-Si₃N₄(0001) with 6.0 OH and 6.0 NH per nm²"}], "method": {"slab": "The slab was cut from the bulk crystal, with five atomic planes. Its lowest layers are held at the bulk's places, and their cut bonds are capped with H. Its top was annealed with the learned potential PET-MAD-S 1.6, and r²SCAN+rVV10 then chose among several forms. The cell has r²SCAN+rVV10's own lattice constants. The crystal's own narrow channels run straight through the slab, to its held back. Its lowest empty level lies at its back. For this record DFT relaxed all but the 60 held atoms of the slab's 150 (Si₄₅N₆₀H₃₆O₉), in a periodic cell of 13.16 by 13.16 Å at 120° (1.50 nm²) that is 27.5 Å high.", "dft": "Plane-wave PAW DFT in our DFT code, with a cutoff of 540 eV (around which the plane waves fade out), the Γ point alone, Gaussian smearing of 0.01 eV and a dipole correction. Each gas is one molecule in a box, at the same cutoff. Structures were converged on r²SCAN+rVV10's own forces, to 0.03 eV/Å unless a doubt says otherwise, by our optimiser, in which a learned potential only chooses the next point. Each energy is then a single point with a search for lower electronic states, magnetic ones included. The values in HSE06-D3(BJ), rev-vdW-DF2, RPBE and ωB97M-V are such single points on r²SCAN+rVV10's structures, and not those methods' own minima or saddles. RPBE has no dispersion term, so can put a state that dispersion binds, as it does a large adsorbed molecule, far too high.", "search": "Paths were searched with the potential PET-MAD (PET-MAD-S 1.6, learned from r²SCAN without spin), with D3(BJ) added. From 1 choice of reacting atoms it relaxed 222 poses with the bonds half made, tried to climb from 32 of them to saddles, and drove the bonds from 20 other starts, and found 9 paths, repeats included. A second learned potential made 134 further searches for saddles and relaxed 200 poses of the adsorbed gas. The path that is given began as the second potential's proposal. 3 of the lowest paths were then tried in DFT. The record gives one that runs downhill from the gas if there is one, and otherwise the lowest, preferring those without side reactions. Each saddle has a negative curvature in DFT, and was followed down on both sides. A lower path, or another reaction altogether, may exist. Any barrier between the gas and the path's start wasn't searched for in DFT.", "clusters": "A value “on a cluster” is the slab's in ωB97M-V, plus the named method's less ωB97M-V's on C5H19NOSi2, which is cut from each structure around the reacting atoms, with H on its 3 cut bonds. A gas is its own cluster. Those runs are our DFT code's, all-electron and scalar-relativistic, with the functionals in x2c-TZVPPall with added diffuse functions, and with no counterpoise correction. CCSD(T) is on restricted Hartree–Fock orbitals, with a frozen core and frozen natural orbitals, in x2c-TZVPPall, and MP2 adds the step to x2c-QZVPPall with diffuse functions, without extrapolating. Whatever the cluster leaves out, such as most of a molecule's binding by dispersion, stays the hybrid's. As a test of the cut, the change from r²SCAN+rVV10 to ωB97M-V in the barrier differs by 0.05 eV between cluster and slab, or 9% of that value.", "zero_point_terms": "They are harmonic, from the vibrations of 10 atoms at and around the reacting bonds, with all the others held. Each is for r²SCAN+rVV10's own states, and needn't suit a method whose value is between others. None is given for a value whose free molecule isn't wholly among those atoms. ", "warnings": "The optimiser's points go through the program's interface for dynamics, which can warn of a trajectory's energy whenever the search jumps to an unrelated structure. A real change of electronic state at a given structure shows against its single point, and is then listed as a doubt."}, "known_errors": ["This sort of step missed our check against measurements. Against 4 measured apparent activation energies, of silanes with silica's OH and of water with Al–CH₃, with zero-point terms added, r²SCAN+rVV10 was off by 0.27 eV on average (31% of their mean size), and too low in 2. On the same structures the error was 0.26 eV (30%) in HSE06-D3(BJ), 0.28 eV (33%) in rev-vdW-DF2, 0.48 eV (56%) in RPBE. Of 5 differences over 0.3 eV between those cases, r²SCAN+rVV10 had the right sign in 3, and was off by 0.45 eV (55%) on average. One reference was measured in supercritical CO₂, and one is our slope through two measured rates. No barrier of a metal precursor, or on a nitride, was checked. As a rough test of energies, one molecule's ligand exchanges in r²SCAN+rVV10 released this share of a whole cycle's measured heat, which includes the film's condensation: 72% for Al₂O₃.", "In 97 random steps of this kind, searched with one potential, a second search with twice the tries found a path more than 0.1 eV lower, or one with no barrier, in 16, where barriers averaged 0.9 eV. Three slower ones hadn't ended, and neither search can find a mechanism that wasn't among its routes.", "On our structures, mostly of non-metals, VASP's single points repeated 133 of r²SCAN+rVV10's barriers to 0.008 eV on average (1% of their mean size), and 159 reaction energies to 0.012 eV (1%). A finer k-mesh moved such values by under 0.01 eV on average (under 1%), and by 0.17 eV at most.", "Energies are electronic ones, extrapolated to no smearing, with no zero-point, thermal or entropy terms and no spin–orbit coupling. They hold for this slab and coverage, and the slab's size wasn't varied for this case."], "reacting_bonds": {"site_and_mechanism": "at an OH bonded to one Si, with that group's own hydrogen", "bonds_to_form": ["H136–N165", "Si151–O133"], "bonds_to_break": ["O133–H136"], "bonds_free_to_break_or_stay": ["Si151–N165"]}, "outcome": "Two saddles were found on the path. The path's largest rise is from the path's end to the products apart.", "values": [{"quantity": "barrier", "definition": "The energy of saddle 2 less that of the path's start. It's the path's largest rise from a minimum to a later saddle.", "eV": {"r²SCAN+rVV10": 0.56, "CCSD(T) on a cluster": 0.44, "HSE06-D3(BJ)": 0.63, "rev-vdW-DF2": 0.7, "RPBE": 1.29, "ωB97M-V": 0.44}, "agreement": "The slab's 4 methods with dispersion span 0.26 eV, or 46% of r²SCAN+rVV10's value.", "zero_point_term_to_add_eV": {"r²SCAN+rVV10": 0.07}}, {"quantity": "saddle's energy from the gas", "definition": "The energy of saddle 2 less that of the reactants apart. It's negative where the saddle lies below the gas's level.", "eV": {"r²SCAN+rVV10": -0.37, "CCSD(T) on a cluster": -0.44, "HSE06-D3(BJ)": -0.34, "rev-vdW-DF2": -0.21, "RPBE": 1.25, "ωB97M-V": -0.44}, "agreement": "The slab's 4 methods with dispersion agree on the sign, and span 0.23 eV, or 62% of r²SCAN+rVV10's value. RPBE, without dispersion, has the opposite sign to r²SCAN+rVV10."}, {"quantity": "reverse barrier", "definition": "The energy of saddle 2 less that of the path's end. It's the largest such rise on the way back from the path's end.", "eV": {"r²SCAN+rVV10": 1.44, "CCSD(T) on a cluster": 1.36, "HSE06-D3(BJ)": 1.59, "rev-vdW-DF2": 1.53, "RPBE": 2.01, "ωB97M-V": 1.34}, "agreement": "The slab's 4 methods with dispersion span 0.25 eV, or 17% of r²SCAN+rVV10's value.", "zero_point_term_to_add_eV": {"r²SCAN+rVV10": -0.03}}, {"quantity": "largest rise", "definition": "Each method's own largest rise from one state to a later one, between the reactants and the products, among the states that it calculated. In r²SCAN+rVV10 it's from the path's end to the products apart.", "eV": {"r²SCAN+rVV10": 0.9, "CCSD(T) on a cluster": 0.8, "HSE06-D3(BJ)": 0.91, "rev-vdW-DF2": 0.9, "RPBE": 1.29, "ωB97M-V": 0.79}, "agreement": "The slab's 4 methods with dispersion span 0.12 eV, or 13% of r²SCAN+rVV10's value."}, {"quantity": "adsorption energy", "definition": "The energy of the path's start less that of the reactants apart. It's negative where the gas binds, before it reacts. Only places near the reacting sites were searched.", "eV": {"r²SCAN+rVV10": -0.93, "CCSD(T) on a cluster": -0.88, "HSE06-D3(BJ)": -0.97, "rev-vdW-DF2": -0.9, "RPBE": -0.05, "ωB97M-V": -0.88}, "agreement": "The slab's 4 methods with dispersion agree on the sign, and span 0.09 eV, or 10% of r²SCAN+rVV10's value. RPBE, without dispersion, has the same sign as r²SCAN+rVV10."}, {"quantity": "reaction energy", "definition": "The energy of the products apart less that of the reactants apart. It's negative where the step releases energy. The surface after was relaxed from this path's end, and may not be in its lowest form.", "eV": {"r²SCAN+rVV10": -0.91, "CCSD(T) on a cluster": -1.0, "HSE06-D3(BJ)": -1.02, "rev-vdW-DF2": -0.84, "RPBE": -0.47, "ωB97M-V": -0.99}, "agreement": "The slab's 4 methods with dispersion agree on the sign, and span 0.18 eV, or 20% of r²SCAN+rVV10's value. RPBE, without dispersion, has the same sign as r²SCAN+rVV10."}, {"quantity": "reaction energy to the lowest product found", "definition": "The same equation's energy, to the lowest product of a separate search over sites and conformers, which a learned potential proposed and DFT relaxed. No path to that product was calculated. This case's series take this value. Its route or site, before it relaxed: at an OH bonded to one Si, with that group's own hydrogen. In it O133 is bonded to Si85 and Si151; Si151 is bonded to O133, C160, C156 and C152.", "eV": {"r²SCAN+rVV10": -1.02, "HSE06-D3(BJ)": -1.11, "rev-vdW-DF2": -0.94, "RPBE": -0.52, "ωB97M-V": -1.07}, "agreement": "The slab's 4 methods with dispersion agree on the sign, and span 0.17 eV, or 17% of r²SCAN+rVV10's value. RPBE, without dispersion, has the same sign as r²SCAN+rVV10."}, {"quantity": "reaction energy before anything leaves", "definition": "The energy of the path's end less that of the reactants apart.", "eV": {"r²SCAN+rVV10": -1.81, "CCSD(T) on a cluster": -1.8, "HSE06-D3(BJ)": -1.93, "rev-vdW-DF2": -1.73, "RPBE": -0.76, "ωB97M-V": -1.78}, "agreement": "The slab's 4 methods with dispersion agree on the sign, and span 0.20 eV, or 11% of r²SCAN+rVV10's value. RPBE, without dispersion, has the same sign as r²SCAN+rVV10."}, {"quantity": "desorption energy of what leaves", "definition": "The energy of the products apart less that of the path's end. It includes the surface's relaxation afterwards, and no barrier to it was searched for.", "eV": {"r²SCAN+rVV10": 0.9, "CCSD(T) on a cluster": 0.8, "HSE06-D3(BJ)": 0.91, "rev-vdW-DF2": 0.9, "RPBE": 0.29, "ωB97M-V": 0.79}, "agreement": "The slab's 4 methods with dispersion agree on the sign, and span 0.12 eV, or 13% of r²SCAN+rVV10's value. RPBE, without dispersion, has the same sign as r²SCAN+rVV10."}], "notes": ["No rate is given, since the barrier or the vibrations that were calculated don't support one."], "states": {"about": "All of these are r²SCAN+rVV10's, unless a key names another method. An atom's number is its place in the cell, and a bonded neighbour is any atom within about 1.3 times the sum of the covalent radii, which at a saddle can be a mere contact. Energies count from the surface before the step, with any arriving gas far away. An imaginary wavenumber is from DFT's curvature along a direction that the optimiser's model gave, so its size is a lower limit. Stiff vibrations are the harmonic ones above 1300 cm⁻¹, of the atoms around the reacting bonds alone. A slab's gap and edges are those of the whole thin slab at its k-points, surface states and underside included, so they aren't the material's own. Where a molecule has no bound empty level, its LUMO is a state of its box. The dipole is the whole cell's, and is positive where its positive end is on top.", "in_order": [{"state": "the surface before the step", "is": "a minimum", "lengths_Å": {"O133–H136": 0.97}, "stiff_vibrations_per_cm": [3639], "bonded_neighbours_Å": {"O133": "H136 0.97, Si85 1.63", "H136": "O133 0.97"}, "bader_charges_e": {"O133": -1.46, "H136": 0.61}, "gap_eV": {"r²SCAN+rVV10": 4.69, "HSE06-D3(BJ)": 5.07}, "band_edges_from_the_vacuum_eV": {"r²SCAN+rVV10": {"highest_filled": -6.61, "lowest_empty": -1.92}, "HSE06-D3(BJ)": {"highest_filled": -7.25, "lowest_empty": -2.17}}, "dipole_e_Å": -1.2}, {"state": "the arriving gas", "is": "a molecule of SiC₅H₁₅N", "lengths_Å": {"Si151–N165": 1.73}, "bonded_neighbours_Å": {"Si151": "N165 1.73, C156 1.87, C152 1.87, C160 1.88", "N165": "C166 1.45, C164 1.45, Si151 1.73"}, "bader_charges_e": {"Si151": 3.02, "N165": -1.51}, "homo_lumo_gap_eV": {"r²SCAN+rVV10": 4.76, "HSE06-D3(BJ)": 5.13}}, {"state": "the path's start", "is": "a minimum", "energy_eV": -0.93, "lengths_Å": {"H136–N165": 1.51, "Si151–O133": 3.37, "O133–H136": 1.06, "Si151–N165": 1.78}, "stiff_vibrations_per_cm": [1323, 2059], "bonded_neighbours_Å": {"O133": "H136 1.06, Si85 1.62", "H136": "O133 1.06", "Si151": "N165 1.78, C156 1.86, C152 1.86, C160 1.87", "N165": "C164 1.47, C166 1.47, Si151 1.78"}, "bader_charges_e": {"O133": -1.53, "H136": 0.62, "Si151": 3.0, "N165": -1.47, "sum over the atoms from the gas": 0.13}, "gap_eV": {"r²SCAN+rVV10": 4.68, "HSE06-D3(BJ)": 5.07}, "dipole_e_Å": -0.43}, {"state": "saddle 1", "is": "a saddle", "energy_eV": -0.41, "lengths_Å": {"H136–N165": 1.02, "Si151–O133": 2.13, "O133–H136": 2.09, "Si151–N165": 1.93}, "angles_deg": {"O133–H136–N165": 107, "Si151–N165–H136": 104, "H136–O133–Si151": 69, "N165–Si151–O133": 79}, "imaginary_wavenumber_per_cm": 55, "stiff_vibrations_per_cm": [1471, 3378], "bonded_neighbours_Å": {"O133": "Si85 1.59, Si151 2.13", "H136": "N165 1.02", "Si151": "C156 1.87, C152 1.87, C160 1.92, N165 1.93, O133 2.13", "N165": "H136 1.02, C164 1.48, C166 1.48, Si151 1.93"}, "bader_charges_e": {"O133": -1.62, "H136": 0.44, "Si151": 2.99, "N165": -1.28}, "gap_eV": {"r²SCAN+rVV10": 4.68, "HSE06-D3(BJ)": 5.07}, "dipole_e_Å": -0.44}, {"state": "intermediate 1", "is": "a minimum", "energy_eV": -0.42, "lengths_Å": {"H136–N165": 1.02, "Si151–O133": 1.92, "O133–H136": 2.17, "Si151–N165": 1.97}}, {"state": "saddle 2", "is": "a saddle", "energy_eV": -0.37, "lengths_Å": {"H136–N165": 1.01, "Si151–O133": 1.8, "O133–H136": 2.19, "Si151–N165": 2.12}, "angles_deg": {"O133–H136–N165": 97, "Si151–N165–H136": 103, "H136–O133–Si151": 79, "N165–Si151–O133": 80}, "imaginary_wavenumber_per_cm": 50, "stiff_vibrations_per_cm": [1453, 3524], "bonded_neighbours_Å": {"O133": "Si85 1.60, Si151 1.80", "H136": "N165 1.01", "Si151": "O133 1.80, C156 1.88, C152 1.91, C160 1.93, N165 2.12", "N165": "H136 1.01, C166 1.47, C164 1.48, Si151 2.12"}, "bader_charges_e": {"O133": -1.68, "H136": 0.39, "Si151": 3.02, "N165": -1.17}, "gap_eV": {"r²SCAN+rVV10": 4.68, "HSE06-D3(BJ)": 5.06}, "dipole_e_Å": -0.66}, {"state": "the path's end", "is": "a minimum", "energy_eV": -1.81, "lengths_Å": {"H136–N165": 1.02, "Si151–O133": 1.65, "O133–H136": 6.28, "Si151–N165": 5.41}, "stiff_vibrations_per_cm": [1493, 3457], "bonded_neighbours_Å": {"O133": "Si85 1.61, Si151 1.65", "H136": "N165 1.02", "Si151": "O133 1.65, C152 1.86, C160 1.86, C156 1.86", "N165": "H136 1.02, C164 1.46, C166 1.46"}, "bader_charges_e": {"O133": -1.7, "H136": 0.39, "Si151": 3.06, "N165": -1.07}, "gap_eV": {"r²SCAN+rVV10": 4.68, "HSE06-D3(BJ)": 5.07}, "dipole_e_Å": -0.38}, {"state": "the surface after the step", "is": "a minimum", "lengths_Å": {"Si151–O133": 1.66}, "bonded_neighbours_Å": {"O133": "Si85 1.61, Si151 1.66", "Si151": "O133 1.66, C160 1.86, C152 1.86, C156 1.86"}, "bader_charges_e": {"O133": -1.7, "Si151": 3.05}, "gap_eV": {"r²SCAN+rVV10": 4.68, "HSE06-D3(BJ)": 5.07}, "band_edges_from_the_vacuum_eV": {"r²SCAN+rVV10": {"highest_filled": -5.95, "lowest_empty": -1.27}, "HSE06-D3(BJ)": {"highest_filled": -6.58, "lowest_empty": -1.51}}, "dipole_e_Å": -0.66}, {"state": "the leaving gas", "is": "a molecule of C₂H₇N", "lengths_Å": {"H136–N165": 1.01}, "stiff_vibrations_per_cm": [1476, 3513], "bonded_neighbours_Å": {"H136": "N165 1.01", "N165": "H136 1.01, C164 1.45, C166 1.45"}, "bader_charges_e": {"H136": 0.34, "N165": -1.03}, "homo_lumo_gap_eV": {"r²SCAN+rVV10": 5.15, "HSE06-D3(BJ)": 5.6}}]}, "structures": {"about": "Positions in Å of the reacting groups and the atoms that hold them, with the vacuum along +z. The slab is periodic in its plane, so two bonded atoms may be printed a cell apart. The minima and saddles are r²SCAN+rVV10's.", "the path's start": "Si85 1.56 2.20 13.03; O133 2.15 1.33 14.25; H136 2.22 1.67 15.25; Si151 1.81 0.54 17.51; C152 0.14 0.15 16.78; H153 -0.63 0.89 17.02; H154 0.22 0.08 15.70; H155 -0.22 -0.81 17.15; C156 3.02 -0.81 17.12; H157 3.97 -0.69 17.65; H158 3.24 -0.89 16.06; H159 2.61 -1.78 17.42; C160 1.69 0.82 19.36; H161 2.65 1.11 19.78; H162 1.37 -0.09 19.86; H163 0.97 1.60 19.60; C164 1.57 3.22 16.92; N165 2.39 2.02 16.71; C166 3.81 2.33 16.86; H167 0.52 3.00 16.76; H168 1.86 3.99 16.19; H169 1.69 3.63 17.93; H170 4.42 1.47 16.58; H171 4.07 2.63 17.88; H172 4.08 3.17 16.20", "saddle 1": "Si85 1.57 2.17 13.08; O133 2.19 1.40 14.32; H136 2.78 3.13 15.34; Si151 2.19 1.08 16.43; C152 0.37 0.71 16.16; H153 -0.19 1.65 16.07; H154 0.21 0.14 15.25; H155 -0.06 0.17 17.00; C156 3.59 -0.11 16.09; H157 4.22 -0.25 16.97; H158 4.23 0.19 15.25; H159 3.19 -1.09 15.83; C160 2.16 1.03 18.35; H161 3.09 1.30 18.85; H162 1.98 -0.02 18.60; H163 1.34 1.59 18.80; C164 1.87 3.90 16.97; N165 2.78 2.92 16.34; C166 4.17 3.08 16.85; H167 0.88 3.81 16.53; H168 2.24 4.90 16.78; H169 1.82 3.71 18.04; H170 4.83 2.39 16.34; H171 4.18 2.88 17.91; H172 4.50 4.10 16.65", "saddle 2": "Si85 1.55 2.21 13.07; O133 2.13 1.48 14.38; H136 3.24 3.13 15.28; Si151 2.06 1.03 16.12; C152 0.36 0.20 15.83; H153 -0.45 0.85 16.20; H154 0.18 -0.03 14.78; H155 0.29 -0.71 16.42; C156 3.50 -0.16 16.13; H157 4.05 -0.14 17.07; H158 4.23 0.03 15.33; H159 3.16 -1.19 15.99; C160 1.68 1.28 17.99; H161 2.50 1.66 18.61; H162 1.42 0.28 18.37; H163 0.80 1.90 18.18; C164 2.27 3.99 16.80; N165 3.08 2.88 16.25; C166 4.41 2.84 16.90; H167 1.30 4.01 16.30; H168 2.77 4.94 16.62; H169 2.13 3.84 17.86; H170 5.04 2.11 16.40; H171 4.29 2.54 17.94; H172 4.88 3.82 16.85", "the path's end": "Si85 1.56 2.21 13.03; O133 2.01 1.36 14.31; H136 7.52 3.95 15.84; Si151 2.15 1.28 15.96; C152 0.68 0.37 16.63; H153 -0.26 0.88 16.39; H154 0.62 -0.64 16.21; H155 0.74 0.27 17.71; C156 3.71 0.31 16.29; H157 3.91 0.25 17.37; H158 4.59 0.75 15.81; H159 3.63 -0.72 15.93; C160 2.24 3.01 16.64; H161 3.04 3.59 16.18; H162 2.40 3.00 17.72; H163 1.31 3.54 16.45; C164 6.13 3.19 17.13; N165 7.26 3.04 16.21; C166 8.44 2.44 16.86; H167 5.31 3.69 16.60; H168 6.40 3.78 18.01; H169 5.80 2.21 17.46; H170 9.26 2.37 16.14; H171 8.19 1.43 17.18; H172 8.77 3.02 17.73"}, "run_times": ["search for the step's paths with the learned potential PET-MAD and D3(BJ) (172 atoms): 4,354 s on 16 vCPUs (Intel Xeon).", "first guesses at the step's saddles with the learned potential PET-MAD and D3(BJ) (172 atoms): 502 s on 16 vCPUs (Intel Xeon).", "searches for saddles and their ends with a learned potential, and not DFT, 3 runs (172 atoms): 17 to 217 s each on one shared H100.", "turning groups about their bonds, with no energies: 5 s on 4 vCPUs (AMD EPYC).", "relaxations with a learned potential, and not DFT, 2 runs (162 to 172 atoms): 39 to 52 s each on one shared H100.", "checks of the proposed structures with the learned potential PET-MAD and D3(BJ), 2 runs (172 atoms): 48 to 452 s each on 8 vCPUs (AMD EPYC).", "r²SCAN+rVV10 relaxation in our DFT code, with the learned potential PET-MAD choosing the steps, 11 runs (150 to 172 atoms): 57 to 150 s each on 16 vCPUs (AMD EPYC, Intel Xeon).", "r²SCAN+rVV10 single point in our DFT code, with a search for lower electronic states, 16 runs (150 to 172 atoms): 54 to 136 s each on 16 vCPUs (AMD EPYC, Intel Xeon).", "r²SCAN+rVV10 relaxation of a molecule in our DFT code, with the learned potential PET-MAD choosing the steps, 3 runs (10 to 22 atoms): 19 to 37 s each on 8 vCPUs (AMD EPYC).", "r²SCAN+rVV10 single point of a molecule in our DFT code, with a search for lower electronic states, 3 runs (10 to 22 atoms): 18 to 52 s each on 8 vCPUs (AMD EPYC).", "r²SCAN+rVV10 search for saddles and their ends in our DFT code, with the learned potential PET-MAD choosing the steps, 2 runs (172 atoms): 2,230 to 4,396 s each on 16 vCPUs (AMD EPYC).", "search for the lowest product with the learned potential PET-MAD and D3(BJ) (172 atoms): 387 s on 16 vCPUs (Intel Xeon).", "rev-vdW-DF2 single point in our DFT code, with a search for lower electronic states, 2 runs (150 to 162 atoms): 49 to 63 s each on 16 vCPUs (AMD EPYC).", "RPBE single point in our DFT code, with a search for lower electronic states, 2 runs (150 to 162 atoms): 25 to 53 s each on 16 vCPUs (AMD EPYC).", "HSE06-D3(BJ) single point in our DFT code, with a search for lower electronic states, 2 runs (150 to 162 atoms): 12 to 16 s each on one H200.", "ωB97M-V single point in our DFT code, with a search for lower electronic states, 2 runs (150 to 162 atoms): 24 to 34 s each on one H200.", "rev-vdW-DF2 single point of a molecule in our DFT code, with a search for lower electronic states, 2 runs (10 to 22 atoms): 14 to 30 s each on 8 vCPUs (AMD EPYC).", "RPBE single point of a molecule in our DFT code, with a search for lower electronic states, 2 runs (10 to 22 atoms): 18 to 19 s each on 8 vCPUs (AMD EPYC, Intel Xeon).", "HSE06-D3(BJ) single point of a molecule in our DFT code, with a search for lower electronic states (22 atoms): 15 s on one H200.", "ωB97M-V single point of a molecule in our DFT code, with a search for lower electronic states (22 atoms): 19 s on one H200.", "HSE06-D3(BJ) single point of a molecule in our DFT code, with a search for lower electronic states (10 atoms): 18 s on 8 vCPUs (AMD EPYC).", "ωB97M-V single point of a molecule in our DFT code, with a search for lower electronic states (10 atoms): 47 s on 8 vCPUs (AMD EPYC).", "rev-vdW-DF2 single points on 5 structures in our DFT code, with a search for lower electronic states (172 atoms): 536 s on 16 vCPUs (Intel Xeon).", "RPBE single points on 5 structures in our DFT code, with a search for lower electronic states (172 atoms): 182 s on 16 vCPUs (AMD EPYC).", "HSE06-D3(BJ) single points on 5 structures in our DFT code, with a search for lower electronic states (172 atoms): 63 s on one H200.", "ωB97M-V single points on 5 structures in our DFT code, with a search for lower electronic states (172 atoms): 152 s on one H200.", "r²SCAN+rVV10 force constants by finite differences in our DFT code, 6 runs (150 to 172 atoms): 352 to 842 s each on 16 vCPUs (AMD EPYC, Intel Xeon).", "r²SCAN+rVV10 force constants by finite differences in our DFT code, 2 runs (10 to 22 atoms): 68 to 278 s each on 8 vCPUs (AMD EPYC).", "single points of a molecule or a capped cluster in HSE06-D3(BJ), ωB97M-V, r²SCAN+rVV10, in a triple-zeta basis, in our DFT code, 8 runs (6 to 28 atoms): 3 to 18 s each on 8 vCPUs (AMD EPYC, Intel Xeon).", "CCSD(T) of a molecule or a capped cluster in a triple-zeta basis, with MP2 in a quadruple-zeta one, in our DFT code, 2 runs (6 to 10 atoms): 5 to 12 s each on 8 vCPUs (AMD EPYC).", "CCSD(T) of a molecule or a capped cluster in a triple-zeta basis, with MP2 in a quadruple-zeta one, in our DFT code, 6 runs (18 to 28 atoms): 34 to 313 s each on 16 vCPUs (AMD EPYC)."]}